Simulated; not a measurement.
{"formula": "MgSi", "space_group": "Cmcm", "property": "optical response and colour of a metal", "method": {"name": "r²SCAN", "program": "dft", "known_error": "In our tests on 21 metals, its reflectance near 633 nm missed the measured one by 4 percentage points in the median, but by 19 to 28 in copper, TiN and AuAl₂, and in an earlier test by 38 in VN."}, "notes": ["The spectrum is that of independent particles, without local fields or spin–orbit coupling. The free electrons' damping isn't calculated, but taken as 0.1 eV. The transitions between bands are smeared by 0.1 eV, and their lifetimes, which would smooth peaks and dips, are left out.", "A reflectance is a flat surface's at normal incidence, and the colour is that of its mirror reflection in daylight. They and ε are means over polarisations. The film is free-standing and has that mean ε, and the sunlight is AM1.5G. The sphere is far smaller than the wavelength, and a value for a range is a mean over photon energy. The dip is the lowest clear local minimum from 390 to 750 nm, and its place is only rough.", "The lowest plasmon is taken as the first energy at which ε₁ rises through zero with an ε₂ under 2, or under 5 if that zero is sharp. The strongest peak of energy loss can lie far higher. Over 8 eV ε₁ often grazes zero, so the plasmon can be many eV wide, and another zero could have counted. Its energy hasn't been tested against measurement."], "caution": "The crystal's structure or ground state is in some doubt; see the notes after the results.", "values": {"unscreened_plasma_energy_of_free_electrons_eV": 5.78, "least_unscreened_plasma_energy_over_polarisations_eV": 5.13, "polarisation_of_plasmon_and_onset": "along c", "lowest_plasmon_eV": 15.05, "interband_onset_eV": null, "reflectance_percent": {"450 nm": 52, "550 nm": 39, "633 nm": 36, "650 nm": 35}, "permittivity_at_633_nm": {"ε1": 6.1, "ε2": 10}, "dip_in_reflectance": {"wavelength_nm": 670, "reflectance_percent": 35}, "interband_ε2": {"0.5 eV": 22, "0.75 eV": 19, "1 eV": 13, "1.25 eV": 11, "1.5 eV": 11, "2 eV": 9.9, "3 eV": 26, "5 eV": 7.1}, "colour_CIELAB": {"L*": 69, "a*": 1, "b*": -13, "C*": 13}, "sunlight_absorbed_by_an_opaque_piece_percent": 45, "daylight_through_a_10_nm_film_percent": 34, "width_of_hyperbolic_range_eV": 0.0, "absorption_of_a_small_sphere_in_water_um2_per_um3": {"400 to 700 nm": 8.5, "700 to 1350 nm": 11}, "mean_interband_ε2_from_800_to_2500_nm": 15}, "structure": {"cell": {"a": 4.087, "b": 9.963, "c": 3.648}, "sites": [["Mg", "4c", 0, 0.1469, 0.25], ["Si", "4c", 0, 0.4226, 0.25]], "relaxed_in": "r²SCAN", "starting_structure": "a calculated one from the Open Quantum Materials Database"}, "ground_state": {"method": "r²SCAN", "program": "dft", "energy_above_hull_meV_per_atom": 144, "magnetic_order": "none"}, "notes_on_the_results": {"notes": ["The free electrons' plasma energy is 5.78 eV (5.8 along a, 5.1 along b and 6.3 along c). The plasmon is given for light polarised along c, where the crystal conducts best. That polarisation's ε₁ first rises through zero at 1.52 eV, but with an ε₂ of 7.4 that is too damped to count as a plasmon. The lowest zero that is sharp, or has little loss, is the plasmon at 15.05 eV.", "Up to 8 eV, the mean ε₂ of the transitions between bands has a local peak of 31 at 3.2 eV. For light polarised along c, the ε₂ of the transitions between bands is already over 1 at 0.3 eV, the lowest energy that is looked at, so no onset is given. A clear window, in which it stays under 1 just above the plasmon, is looked for only where the plasmon lies under 5 eV.", "At 633 nm, by axis, ε is 4.9 + 5.7i along a, 4.5 + 16i along b and 9.1 + 8.6i along c. Depending on the polarisation, it reflects 26% along a, 47% along b and 35% along c, a contrast of 21 points.", "Between 0.5 and 5 eV, a small sphere of it in water absorbs with its most prominent peak at 1.56 eV, where its cross-section for each volume is 19 μm² per μm³ and ε is −3.3 + 5.1i for the polarisation that absorbs most. By 5 eV that cross-section has risen further, to 54. The sphere's plasmon needs ε₁ near −3.5 and a small ε₂.", "From 2.76 eV to 3.36 eV, ε₁ is negative for one polarisation and positive for another, and that is the widest of several such stretches. But to count as hyperbolic it has to be larger in size than ε₂ in both, and no such range is 0.05 eV wide. Within that stretch it comes nearest at 3.15 eV, where ε is 12 + 34i along a, −8.6 + 26i along b and 9.7 + 35i along c.", "The remaining notes are on the crystal's structure and ground state.", "Another structure of this formula, one built by analogy with a form of SrSi, in space group Pnma, lies 28 meV per atom below the crystal."]}, "run_times": {"this_property": ["r²SCAN single point with independent-particle optics (4 atoms, 864 k-points, 39 bands, k·p interpolation between the k-points): 54 s on 4 vCPUs (Intel Xeon)."]}}